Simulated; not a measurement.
{"formula": "Ni3TiTe4", "space_group": "P-43m", "property": "orbital make-up of the electronic states", "method": {"name": "r²SCAN, with Löwdin's projections of the states", "program": "our DFT code", "known_error": "In our tests on 61 crystals, our DFT code and VASP agreed within 0.05 eV on a centre and 1 point on a share nine times in ten, but another choice of orbitals often changes a share by 10 to 60% of itself, and typically moves a centre by 0.1 eV, or by 0.3 for an early metal's d and 0.7 for a metal's p."}, "notes": ["Our DFT code projects the states on free atoms' orbitals, made orthogonal by Löwdin's method, and our own script averages over energy, so counts and shares are approximate.", "A shell's centre is the mean energy of the middle 80% of its filled states, over all its element's atoms, and its marks are the means around their 10% and 90% points. Its count includes its share of the bonds, so a formally empty shell has one too.", "Energies are from the Fermi level, and states are counted down to −12 eV, or −17 for Ti 3d, Te 5s and Te 5p. A shell may have gaps between its marks, so its centre is a mean and needn't be a level. Weight in a distant band can pull a mark far out, and the centre too.", "Densities of states are of both spins, and are converged to about 5%, except beside narrow peaks and in dips. Those at the Fermi level are averaged over about 0.1 eV, so beside a steep edge they take in its tail.", "The rest of the states lies in shells that aren't named, such as most elements' outer s, or in no orbital, as between the atoms. Most metals' empty p shells aren't projected on, so their neighbours' counts and shares take in part of that weight.", "These states are calculated without spin–orbit coupling, which would split Te 5p."], "values": {"filled_shells": {"Ni 3d": {"electrons_per_atom": 8.9, "centre_eV": -1.71, "lower_mark_eV": -3.3, "upper_mark_eV": -0.7}, "Ti 3d": {"electrons_per_atom": 3.0, "centre_eV": -1.94, "lower_mark_eV": -5.6, "upper_mark_eV": -0.5}, "Te 5s": {"electrons_per_atom": 1.8, "centre_eV": -11.64, "lower_mark_eV": -12.3, "upper_mark_eV": -8.0}, "Te 5p": {"electrons_per_atom": 4.3, "centre_eV": -3.37, "lower_mark_eV": -5.1, "upper_mark_eV": -1.0}}, "states_at_the_fermi_level_per_eV_per_atom": 0.79, "mean_states_per_eV_per_atom_in_ranges_from_the_fermi_level": {"−1.5 to 0 eV": 1.25, "−0.3 to 0 eV": 0.65, "0 to 0.3 eV": 1.15, "0 to 1.5 eV": 0.34}, "shares_at_the_fermi_level_percent": {"Ni 3d": 48, "Te 5p": 35, "Ti 3d": 11, "Te 5s": 1, "the rest": 5}, "states_at_the_fermi_level_per_eV_per_atom_of_its_element": {"Ni 3d": 1.02, "Ti 3d": 0.7, "Te 5s": 0.01, "Te 5p": 0.56}}, "structure": {"cell": {"a": 5.719}, "sites": [["Ni", "3c", 0, 0.5, 0.5], ["Ti", "1b", 0.5, 0.5, 0.5], ["Te", "4e", 0.2355, 0.2355, 0.2355]], "relaxed_in": "r²SCAN", "starting_structure": "a calculated one from the Alexandria database"}, "ground_state": {"method": "r²SCAN", "program": "our DFT code", "energy_above_hull_meV_per_atom": 93, "magnetic_order": "none"}, "notes_on_the_results": {"notes": ["Within 1.5 eV of the Fermi level the density of states, per eV and atom and averaged over about 0.1 eV, is highest (2.81) at the lower end of that range. Unaveraged, it is under 0.002, as in a gap or a very light band, from about +0.67 to +1.42 eV."]}, "run_times": {"this_property": ["Our DFT code, r²SCAN single point with density of states (8 atoms, 6×6×6 k-mesh, 12×12×12 k-mesh for the density of states): 56 s on 4 vCPUs (Intel Xeon)."]}}